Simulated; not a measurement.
{"property": "adsorption energy", "adsorbate": "SiCl4", "adsorbate_name": "silicon tetrachloride", "adsorbate_formula": "Cl4Si", "surface": "bare wurtzite ZnO(10-10)", "series": ["Adsorption of the chlorosilanes on bare wurtzite ZnO(10-10), changing the number of Cl", "Adsorption of the compounds SiX4 on bare wurtzite ZnO(10-10), changing the ligands", "Adsorption of the compounds MCl4 on bare wurtzite ZnO(10-10), changing the central atom M", "Adsorption of SiCl4 on the bare nonpolar faces of hexagonal semiconductors, changing the compound", "Adsorption of SiCl4 on bare oxides, changing the oxide", "Adsorption of SiCl4 on wurtzite ZnO(10-10), changing how the surface is ended"], "definition": "The energy of the slab with one adsorbate, less those of the relaxed clean slab and the free adsorbate, so that a negative one means binding. It has no zero-point, thermal or spin–orbit term.", "method": "Plane-wave PAW DFT, with a dipole correction and Gaussian smearing of 0.01 eV, extrapolated to none. r²SCAN+rVV10 relaxed the slabs at a cutoff of 570 eV with the Γ point. rev-vdW-DF2, RPBE-D3, HSE06-D3 and ωB97M-V are self-consistent single points on those structures, at 510 eV (570 for ωB97M-V). D3 is the dftd3 library's, with zero damping for RPBE and Becke–Johnson damping for HSE06. The free adsorbate is in a box, at Γ. The DFT code's cutoffs are the middle of a smooth edge, and its single points have its search for lower electronic states. The slab's runs have no spin, and that with the adsorbate was tested for a magnetic state.", "slab": "The slab was cut from the bulk crystal, with 4 bilayers, of which the lowest 2 are held. Its back is bare and relaxed. Its cell has 64 Zn and 64 O, and one adsorbate on one side, which is 0.75 per nm².", "search": "The learned potential PET-MAD with D3 and another learned potential proposed poses from 208 starts and 48 further moves. DFT took a few steps in 10 trials, and went on to relax 5. The search was for the whole molecule, and didn't look for its reactions, whose products may lie much lower. Starts were put in contact, so a barrier may lie between the gas and a structure here.", "known_errors": "Against 25 measured energies of small molecules on bare MgO, TiO₂ and ZnO, r²SCAN+rVV10 passed our check. It missed them by 0.12 eV on average (20% of their mean), always binding too strongly, and changes between like cases by 0.08 eV (23%). The other methods' errors in the energies were 9% in rev-vdW-DF2, 17% in RPBE-D3, 24% in HSE06-D3 and 19% in ωB97M-V. None of those adsorbates had Cl or Si, so this case counts as unchecked. In 76 adsorptions of molecules on silicon and, less often, its oxide and nitride, mostly weak ones, the mean differences from our values corrected to CCSD(T) were 8% (0.05 eV) for r²SCAN+rVV10, 10% for rev-vdW-DF2, 12% for ωB97M-V, 15% for RPBE-D3 and 17% for HSE06-D3. In 70 random cases, two searches that were at least as thorough as this one differed by over 0.05 eV in five (by up to 1.2 eV, or about 50%), and in a sixth only one of them found a minimum with the molecule whole. So a lower structure is missed in a few per cent or more. In 25 cases, 1.3 to 2 times the area moved the energy by 0.02 eV on average (1%), and 0.19 at most. In 27 cases on nine crystalline faces, a slab half as thick again moved it by 0.01 eV on average (1%) and 0.08 at most, but on rutile TiO₂(110) the thickness moved it by up to 0.3 eV (12%).", "adsorption_energy_eV": {"r²SCAN+rVV10": -0.72, "rev-vdW-DF2": -0.54, "RPBE-D3": -0.52, "HSE06-D3": -0.78, "ωB97M-V": -0.7}, "agreement": "The 5 functionals agree on the sign. They span 0.26 eV, or 36% of r²SCAN+rVV10's value.", "lower_product_from_another_start": {"about": "So in r²SCAN+rVV10 the whole adsorbate is at best metastable. The barrier to this wasn't calculated and may be high, and other products may lie lower.", "binding": "It is split into Cl3Si (bonded to the surface's O and Zn) and Cl (bonded to the surface's Zn). Within the adsorbate 1 Si–Cl bond opened. Within the slab 1 Zn–O bond opened and 1 Zn–O bond formed.", "energy_from_the_same_zero_eV": {"r²SCAN+rVV10": -2.75, "rev-vdW-DF2": -2.36, "RPBE-D3": -2.44, "HSE06-D3": -2.92, "ωB97M-V": -2.9}}, "log10_of_the_desorption_rate_per_s": {"about": "Only an estimate, which takes the binding energy for the barrier. Its prefactor of 1e16 per second is assumed, and could be off by two or three powers of ten. Each 0.1 eV of error in the energy is about another, and r²SCAN+rVV10 mostly binds too strongly, so the true rate is probably higher, and may lie outside the range. A reaction may come first.", "150 °C": {"r²SCAN+rVV10": 7, "range_over_the_functionals": [7, 10]}, "300 °C": {"r²SCAN+rVV10": 10, "range_over_the_functionals": [9, 11]}}, "in_r²SCAN+rVV10": {"geometry": {"about": "A bond here is a distance within 0.4 Å of the sum of two covalent radii, or 0.3 Å with H, and a partial one within about 0.7 Å.", "binding": "Its Cl is near enough to the surface's Zn for a long or partial bond.", "bonds_to_the_surface": {"adsorbate Cl (which had bonds to 1 Si) to surface Zn (which had bonds to 3 O)": {"ang": [2.69], "bond_index_ICOBI": [0.08]}}, "height_of_its_lowest_Cl_over_the_outermost_O_ang": 2.24, "its_most_changed_bonds_free_and_adsorbed_ang": {"Si–Cl": [[2.022, 1.998], [2.022, 2.044], [2.022, 2.043], [2.022, 2.015]]}, "largest_move_in_the_slab_but_for_H_ang": {"Zn": 0.09}, "shortest_distance_to_its_periodic_images_ang": 7.78}, "parts_of_the_energy_eV": {"straining_the_slab": 0.03, "straining_the_adsorbate": 0.02, "joining_the_two_in_those_shapes": -0.77}, "rVV10's_term_within_the_whole_eV": -0.37, "bader_charges_e": {"net_on_the_adsorbate's_atoms": 0.06, "at_its_closest_bonds_before_and_after": {"adsorbate Cl (which had bonds to 1 Si)": [-0.76, -0.74], "surface Zn (which had bonds to 3 O)": [1.25, 1.25]}}, "dipole_of_the_free_adsorbate_debye": 0.0, "shift_of_the_vacuum_level_on_adsorption_eV": -0.53, "vibrations": {"about": "Harmonic and unscaled. The slab is fixed. Modes against the surface are rough, and those under 100 cm⁻¹ aren't listed.", "free_per_cm": [614, 611, 611, 416, 218, 218, 218, 145, 145], "adsorbed_per_cm": [639, 605, 568, 412, 226, 217, 214, 160, 148], "change_of_zero_point_energy_on_adsorption_eV": 0.02}, "other_relaxed_structures": [{"binding": "1 of its Cl is bonded to 1 Zn of the surface.", "closest_bonds": ["adsorbate Cl (which had bonds to 1 Si) to surface Zn (which had bonds to 3 O), 2.58 Å"], "energy_from_the_same_zero_eV": -0.69}], "structure": {"about": "In Å, from the slab's nearest atom, with z along the outward normal.", "cell_ang": [[12.903, 0.0, 0.0], [0.0, 10.392, 0.0], [0.0, 0.0, 30.0]], "adsorbate": ["Si 1.60 -0.20 3.41", "Cl 1.60 -0.78 5.34", "Cl 1.62 1.79 3.25", "Cl 3.23 -1.02 2.50", "Cl -0.06 -0.98 2.51"], "nearest_atoms_of_the_slab": ["Zn 0.00 0.00 0.00", "Zn 3.22 0.00 0.00", "O 3.23 -3.37 0.25", "O 0.00 -3.37 0.26", "O 3.22 1.84 0.25", "O 0.00 1.84 0.25", "O -1.61 -0.79 -0.70", "O 4.83 -0.79 -0.70", "O 1.61 -0.79 -0.70", "Zn 1.61 -2.75 -0.56", "Zn 4.84 -2.76 -0.57", "Zn -1.61 -2.76 -0.57", "Zn 1.61 2.42 -0.58"]}}, "orbital_levels_from_the_vacuum_eV": {"about": "A thin slab's edges differ from a thick crystal's, and may be those of either face. An empty level within 1.2 eV of the vacuum is left out.", "r²SCAN+rVV10": {"clean_slab_over_the_whole_zone": {"highest_filled": -5.9, "lowest_empty": -4.64}, "free_adsorbate": {"highest_filled": -8.47, "lowest_empty": -1.39}, "with_the_adsorbate_on_the_mesh": {"highest_filled": -5.37, "lowest_empty": -4.09, "shares_of_those_on_the_adsorbate": [0.0, 0.01]}}, "HSE06": {"clean_slab_over_the_whole_zone": {"highest_filled": -6.7, "lowest_empty": -4.16}, "free_adsorbate": {"highest_filled": -9.15, "lowest_empty": -1.26}, "with_the_adsorbate_on_the_mesh": {"highest_filled": -6.22, "lowest_empty": -3.65, "shares_of_those_on_the_adsorbate": [0.0, 0.01]}}}, "runs_below": "They are those on the slab with its adsorbate, and any that ran out of memory. The references' had like inputs, and are left out with their warnings. The first steps were stopped after six on purpose, which the DFT code can call a failure.", "run_times": ["relaxations with a learned potential, and not DFT (133 atoms): 28 s on one shared H100.", "search for poses with the learned potential PET-MAD-S 1.6.0 and D3 (133 atoms): 836 s on 16 vCPUs (AMD EPYC).", "r²SCAN+rVV10 first steps from several poses in the DFT code, 3 runs (133 atoms): 308 to 471 s each on 8 vCPUs (AMD EPYC, Intel Xeon).", "r²SCAN+rVV10 relaxation, 4 runs (133 atoms): 65 to 489 s each on 8 vCPUs (AMD EPYC, Intel Xeon).", "r²SCAN+rVV10 forces at displaced structures, for vibrations, in the DFT code (133 atoms): 991 s on 8 vCPUs (AMD EPYC).", "r²SCAN+rVV10 single point, 3 runs (133 atoms): 127 to 222 s each on 8 vCPUs (AMD EPYC).", "rev-vdW-DF2 and RPBE single points, 2 runs (133 atoms): 57 to 74 s each on 8 vCPUs (AMD EPYC, Intel Xeon).", "HSE06 single point, 2 runs (133 atoms): 13 to 16 s each on one H200.", "ωB97M-V single point, 2 runs (133 atoms): 19 to 21 s each on one H200."]}